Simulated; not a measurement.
{"formula": "Y2NiGe3", "space_group": "Pmm2", "property": "relaxed structure and formation energy", "method": {"name": "r²SCAN", "program": "dft", "known_error": "On alloys and other crystals with few anions or none in our tests, it missed measured formation enthalpies by 0.05 eV per atom and volumes by 1.5% on average. Its competing phases and elements may have used any of our builds. Put on one zero, their energies agreed within 0.13 meV per atom in nine of ten, but about one magnetic run in fifty ended in another state."}, "notes": ["A learned potential took the relaxation's first steps, and DFT finished it. No distortion of lower symmetry was looked for, except any that an order of spins or orbitals brings, so the crystal may be unstable against one.", "The hull is built from a list of measured and predicted phases of these elements, in the same method. Most of those were relaxed by a learned potential and then loosely by DFT, which in a few left the potential's cell as it was.", "In our tests the cohesive energies of 22 transition metals missed by 0.4 eV per atom on average, and a compound carries its elements' errors in proportion.", "The states at the Fermi level are averaged over about 0.1 eV.", "A label such as Y1 counts that element's sites, in the structure's order.", "The formation energy is relative to hcp Y (ferromagnetic in r²SCAN, unlike the real metal; the moments lower that metal by about 40 meV per Y atom), ferromagnetic fcc Ni and diamond Ge.", "The relaxed crystal is itself among the listed phases, one from the Materials Project."], "caution": "Some of these results are doubtful; see the notes after them.", "values": {"formation_energy_eV_per_atom": -0.78, "energy_above_hull_meV_per_atom": 43, "cohesive_energy_eV_per_atom": 4.87, "band_gap_eV": 0.0, "states_at_fermi_level_per_eV_per_atom": 0.41, "unenhanced_sommerfeld_coefficient_mJ_per_K2_per_mol_of_atoms": 0.97, "density_g_per_cm3": 6.38, "volume_Å3_per_atom": 19.71, "magnetic_order": "none", "dimensions_of_bonding": 3, "is_polar": true, "nearest_neighbours_Å": {"Ni–Ge": 2.27, "Ge–Ge": 2.47, "Y–Ge": 2.97, "Y–Ni": 2.98}, "neighbours": {"Y1": "2 Ni at 2.98 Å and 10 Ge (4 at 3.15, 4 at 3.17 and 2 at 3.25 Å)", "Y2": "8 Ge (2 at 2.97, 4 at 3.08 and 2 at 3.10 Å) and 4 Ni at 3.17 Å", "Ni": "3 Ge (1 at 2.27 and 2 at 2.29 Å) and 6 Y (2 at 2.98 and 4 at 3.17 Å)", "Ge1": "1 Ni at 2.27 Å, 2 Ge at 2.48 Å and 6 Y (4 at 3.08 and 2 at 3.25 Å)", "Ge2": "2 Ni at 2.29 Å, 1 Ge at 2.47 Å and 6 Y (2 at 2.97 and 4 at 3.17 Å)", "Ge3": "3 Ge (1 at 2.47 and 2 at 2.48 Å) and 6 Y (2 at 3.10 and 4 at 3.15 Å)"}, "lowest_mixture_of_other_formulas": [{"formula": "YNiGe2", "space_group": "Cmcm", "share_of_atoms": 0.667, "formation_energy_eV_per_atom": -0.745, "structure_is_from": "the Materials Project"}, {"formula": "YGe", "space_group": "Cmcm", "share_of_atoms": 0.333, "formation_energy_eV_per_atom": -0.977, "structure_is_from": "the Materials Project"}], "energy_above_that_mixture_meV_per_atom": 43}, "structure": {"cell": {"a": 4.05, "b": 4.175, "c": 6.992}, "sites": [["Y", "1a", 0, 0, 0], ["Y", "1b", 0, 0.5, 0.4915], ["Ni", "1c", 0.5, 0, 0.313], ["Ge", "1c", 0.5, 0, 0.637], ["Ge", "1d", 0.5, 0.5, 0.1801], ["Ge", "1d", 0.5, 0.5, 0.8274]], "relaxed_in": "r²SCAN", "before_relaxation": {"source": "a calculated one from the Materials Project", "space_group": "Pmm2", "cell": {"a": 4.041, "b": 4.187, "c": 7.022}, "sites": [["Y", "1a", 0, 0, 0], ["Y", "1b", 0, 0.5, 0.4933], ["Ni", "1c", 0.5, 0, 0.3172], ["Ge", "1c", 0.5, 0, 0.6413], ["Ge", "1d", 0.5, 0.5, 0.1847], ["Ge", "1d", 0.5, 0.5, 0.8328]]}}, "notes_on_the_results": {"notes": ["Another structure of this formula, one built by analogy with a form of Ce₂NiGe₃, in space group P6/mmm, lies 39 meV per atom below the crystal. That structure has a formation energy of −0.819 eV per atom and 19.6 Å³ per atom, and is listed with 12 atoms in its primitive cell. On its own mesh of k-points, that structure's gap is zero in r²SCAN.", "No lower state came from starting with parallel or opposed spins."]}, "run_times": {"relaxation_and_ground_state": ["The learned potential PET-OMat, first guess at the structure, which DFT may not use (6 atoms): 9 s on 4 vCPUs (Intel Xeon).", "r²SCAN single point, 13 runs: from 10 s (6 atoms, 280 k-points, light settings) to 52 s (12 atoms, 140 k-points, spin-polarised, light settings) on 4 vCPUs, summing to 5.7 min.", "r²SCAN relaxation (6 atoms, 336 k-points, 6 steps): 30 s on 4 vCPUs (AMD EPYC).", "r²SCAN relaxation (6 atoms, 720 k-points, 4 steps): 29 s on 16 vCPUs (Intel Xeon).", "r²SCAN single point with band energies (6 atoms, 392 k-points, bands at 308 k-points): 13 s on 16 vCPUs (AMD EPYC).", "Together these used 37 vCPU-minutes."]}}